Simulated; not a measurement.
{"formula": "Sr3GeO5", "space_group": "I4cm", "property": "band gap", "method": {"name": "HSE06, without phonons or spin–orbit coupling, but for the values that name the coupling", "program": "dft"}, "notes": ["Coordinates of k are in the reciprocal axes of the conventional cell."], "caution": "The crystal's structure or ground state is in some doubt; see the notes after the results.", "values": {"band_gap_eV": 4.45, "gap_type": "direct", "valence_top_at": "Γ", "conduction_bottom_at": "Γ", "least_direct_gap_eV": 4.45, "band_gap_with_spin_orbit_eV": 4.45}, "structure": {"cell": {"a": 6.878, "c": 11.27}, "sites": [["Sr", "4a", 0, 0, 0], ["Sr", "8c", 0.1804, 0.6804, 0.2411], ["Ge", "4b", 0.5, 0, 0.4899], ["O", "4a", 0, 0, 0.2303], ["O", "8c", 0.1406, 0.6406, 0.5869], ["O", "8c", 0.1407, 0.6407, 0.8928]], "relaxed_in": "r²SCAN", "starting_structure": "a calculated one from the Materials Project"}, "ground_state": {"method": "r²SCAN", "program": "dft", "energy_above_hull_meV_per_atom": 24, "band_gap_eV": 3.48, "magnetic_order": "none"}, "notes_on_the_results": {"notes": ["The valence bands are as high at the zone-boundary point k = (0.5, 0.5, 0), to within 0.01 eV.", "Spin–orbit coupling doesn't change the gap in r²SCAN on this structure, and so is taken not to change HSE06's.", "The remaining notes are on the crystal's structure and ground state.", "Another structure of this formula, one from the Materials Project in space group P4/ncc, lies 18 meV per atom below the crystal."], "on_the_method": {"known_error": "In our tests on crystals other than halides to which it gave 4 to 6 eV, HSE06 missed 14 measured band gaps by 0.4 eV on average, nearly always too narrow, and 28 edges of absorption by as much, either way."}}, "run_times": {"this_property": ["HSE06 single point with band energies (18 atoms, 3×3×3 k-mesh, bands at 5 k-points): 24 s on 16 vCPUs (AMD EPYC).", "r²SCAN+SOC single point with band energies (18 atoms, 32 k-points, with a search for the band edges over many further k-points): 49 s on 16 vCPUs (AMD EPYC).", "Together these used 19 vCPU-minutes.", "Of these, the runs added for a study of the band edges with spin–orbit coupling (methods run: r²SCAN+SOC) used 13 vCPU-minutes.", "A calculation may also rest on runs that weren't added for it."]}}